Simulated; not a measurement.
{"formula": "BaGa2Sn4", "space_group": "Cmmm", "property": "orbital make-up of the electronic states", "method": {"name": "r²SCAN, with Löwdin's projections of the states", "program": "our DFT code", "known_error": "In our tests on 61 crystals, our DFT code and VASP agreed within 0.05 eV on a centre and 1 point on a share nine times in ten, but another choice of orbitals often changes a share by 10 to 60% of itself, and typically moves a centre by 0.1 eV, or by 0.3 for an early metal's d and 0.7 for a metal's p."}, "notes": ["Our DFT code projects the states on free atoms' orbitals, made orthogonal by Löwdin's method, and our own script averages over energy, so counts and shares are approximate.", "A shell's centre is the mean energy of the middle 80% of its filled states, over all its element's atoms, and its marks are the means around their 10% and 90% points. Its count includes its share of the bonds, so a formally empty shell has one too.", "Energies are from the Fermi level, and states are counted down to −17 eV. A shell may have gaps between its marks, so its centre is a mean and needn't be a level. Weight in a distant band can pull a mark far out, and the centre too.", "Densities of states are of both spins, and are converged to about 5%, except beside narrow peaks and in dips. Those at the Fermi level are averaged over about 0.1 eV, so beside a steep edge they take in its tail.", "The rest of the states lies in shells that aren't named, such as most elements' outer s, or in no orbital, as between the atoms. Most metals' empty p shells aren't projected on, so their neighbours' counts and shares take in part of that weight.", "The empty d shell of Ba is projected on for the shares, and not for the counts.", "The d shell of Ba is wide enough to take in part of the neighbours' states, so its weight at the Fermi level can be too high.", "These states are calculated without spin–orbit coupling, which would split Ba 5p and Sn 5p.", "The remaining notes are on the crystal's structure and ground state.", "r²SCAN puts grey tin, the reference for Sn, about 0.1 eV per atom too far below white tin, the metal (against the real difference in Mehl et al., arXiv:2010.07168). So a metal's formation energy can be about 0.1 eV too high for each Sn atom, as our fit to measured intermetallics also finds, with a wide scatter. That changes its energy above the hull only where elemental Sn is a competing phase."], "caution": "The crystal's structure or ground state is in some doubt; see the notes after the results.", "values": {"filled_shells": {"Ba 5p": {"electrons_per_atom": 6.0, "centre_eV": -14.22, "lower_mark_eV": -14.3, "upper_mark_eV": -13.9}, "Ga 4s": {"electrons_per_atom": 1.3, "centre_eV": -6.02, "lower_mark_eV": -9.5, "upper_mark_eV": -1.7}, "Ga 4p": {"electrons_per_atom": 2.1, "centre_eV": -3.53, "lower_mark_eV": -8.5, "upper_mark_eV": -0.7}, "Sn 5s": {"electrons_per_atom": 1.5, "centre_eV": -6.85, "lower_mark_eV": -10.2, "upper_mark_eV": -2.4}, "Sn 5p": {"electrons_per_atom": 2.6, "centre_eV": -2.95, "lower_mark_eV": -8.2, "upper_mark_eV": -0.5}}, "states_at_the_fermi_level_per_eV_per_atom": 0.44, "mean_states_per_eV_per_atom_in_ranges_from_the_fermi_level": {"−1.5 to 0 eV": 0.47, "−0.3 to 0 eV": 0.44, "0 to 0.3 eV": 0.45, "0 to 1.5 eV": 0.42}, "shares_at_the_fermi_level_percent": {"Sn 5p": 53, "Ga 4p": 18, "Ba 5d": 10, "Sn 5s": 9, "Ga 4s": 7, "the rest": 4}, "states_at_the_fermi_level_per_eV_per_atom_of_its_element": {"Ba 5d": 0.29, "Ga 4s": 0.1, "Ga 4p": 0.28, "Sn 5s": 0.066, "Sn 5p": 0.4}}, "structure": {"cell": {"a": 5.487, "b": 13.034, "c": 5.427}, "sites": [["Ba", "2a", 0, 0, 0], ["Ga", "4j", 0, 0.4, 0.5], ["Sn", "4i", 0, 0.297, 0], ["Sn", "4j", 0, 0.1761, 0.5]], "relaxed_in": "r²SCAN", "starting_structure": "a calculated one from the Alexandria database"}, "ground_state": {"method": "r²SCAN", "program": "our DFT code", "energy_above_hull_meV_per_atom": 136, "magnetic_order": "none"}, "notes_on_the_results": {"notes": ["Within 1.5 eV of the Fermi level the density of states, per eV and atom and averaged over about 0.1 eV, is highest (0.56) at −1.05 eV. Within 1.5 eV of the Fermi level it is lowest (0.38) at +1.20 eV.", "The remaining notes are on the crystal's structure and ground state.", "The crystal's relaxation moved far from the starting structure."]}, "run_times": {"this_property": ["Our DFT code, r²SCAN single point with density of states, 2 runs (7 atoms, 7×7×7 k-mesh, 2,028-point k-mesh for the density of states): 14 to 19 s each on 16 vCPUs (AMD EPYC).", "Of these, the runs added for the analysis of the shells (methods run: r²SCAN) used 5.1 vCPU-minutes.", "Of these, the runs added for the analysis of the Fermi level (methods run: r²SCAN) used 3.7 vCPU-minutes.", "A calculation may also rest on runs that weren't added for it."]}}